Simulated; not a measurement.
{"formula": "LaAuOTe", "space_group": "Cmme", "property": "electric field gradients and quadrupole couplings", "method": {"name": "r²SCAN", "program": "dft", "known_error": "These runs use's own PAW data, which differ from the ground state's."}, "notes": ["The gradients are for atoms at rest. Vzz is the tensor's principal value of largest size. A coupling is the size of eQVzz/h, for the isotope's tabulated quadrupole moment Q (Stone, IAEA, INDC(NDS)-0833, 2021).", "Spin–orbit coupling is left out, which can move the gradients at and beside Au and Te. In our tests it moved some heavy elements' by next to nothing, and Bi's in Bi₂Se₃ by over half.", "The remaining notes are on the crystal's structure and ground state.", "With spin–orbit coupling a gap in r²SCAN is usually too narrow, so it needn't be nearer the real one than the gap without."], "caution": "Some of these results are doubtful; see the notes after them.", "structure": {"cell": {"a": 5.969, "b": 6.018, "c": 10.331}, "sites": [["La", "4g", 0, 0.25, 0.3872], ["Au", "4e", 0.25, 0.25, 0], ["O", "4b", 0.25, 0, 0.5], ["Te", "4g", 0, 0.25, 0.7881]], "relaxed_in": "r²SCAN", "starting_structure": "a calculated one from the Open Quantum Materials Database"}, "values": {"sites": {"La": {"Vzz_1e21_V_per_m2": 11.8, "asymmetry": 0.47, "isotope": "139La", "quadrupole_coupling_size_MHz": 58.7, "highest_NQR_line_MHz": 12.3}, "Au": {"Vzz_1e21_V_per_m2": -28.0, "asymmetry": 0.37, "Vzz_axis": "towards a neighbouring Te", "isotope": "197Au", "quadrupole_coupling_size_MHz": 370, "highest_NQR_line_MHz": 189}, "O": {"Vzz_1e21_V_per_m2": -0.34, "asymmetry": 0.78, "isotope": "17O", "quadrupole_coupling_size_MHz": 0.213, "highest_NQR_line_MHz": 0.059}, "Te": {"Vzz_1e21_V_per_m2": -34.4, "asymmetry": 0.89}}}, "ground_state": {"method": "r²SCAN", "program": "dft", "energy_above_hull_meV_per_atom": 51, "magnetic_order": "none"}, "notes_on_the_results": {"notes": ["By Löwdin's projections in the DFT code, Au's d orbitals hold 9.78 electrons, and dxy + dx²−y² − (dxz + dyz)/2 − dz² is +0.12, with z along the axis of Vzz. These counts move charge from anions to cations, so they compare only between sites with like neighbours, and to about 0.03 electron. A positive imbalance makes Vzz more positive, but uneven p orbitals, which aren't counted, often outweigh it.", "The gradient at Au is less sure than the known error says. Those of linear gold(I) were 11 to 38% too small, and those of square-planar gold(III) up to 1.9 mm/s off, most of all where the measured one is near zero.", "Where the asymmetry is near 1, Vzz's sign and axis say little.", "The remaining notes are on the crystal's structure and ground state.", "The crystal's relaxation began in space group Pba2 with 16 atoms in the primitive cell, and ended within 0.03 Å of the higher symmetry of space group Cmme.", "Without spin–orbit coupling, a narrow gap in r²SCAN of a compound of Sb, Te, Hg or Tl can be too wide as well as too narrow."]}, "run_times": {"this_property": ["r²SCAN single point with electric field gradients (8 atoms, 196 k-points): 38 s on 4 vCPUs (Intel Xeon).", "r²SCAN single point (8 atoms, 196 k-points): 30 s on 4 vCPUs (Intel Xeon).", "Together these used 4.5 vCPU-minutes."]}}